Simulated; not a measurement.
{"formula": "Na2Ga2GeO6", "space_group": "C2/m", "property": "point defect", "of": {"defect": "Sm on Na's site"}, "method": {"name": "HSE06 supercell at one k-point, with the atoms held where r²SCAN left them after a search in PBEsol, and corrected for its size, with the 4f electrons of Sm held in the core, as many as Sm³⁺ has", "program": "VASP 6.6.1, with our DFT code for the band gap and the permittivities, and pydefect 0.10.1 for the correction", "known_error": "This sort of defect wasn't checked systematically, but donors' levels deeper than 0.1 eV were 0.3 eV from measured ones on average, and anion vacancies' 0.5 eV; any level at which the 4f shell of Sm gains or loses an electron is missing, and so is any charge that needs one."}, "notes": ["Charges from +2 to 0 were calculated, in a supercell of 88 atoms whose images lie 10.1 Å apart. There, at one mean-value k-point, away from Γ, VASP relaxed ten defect structures with PBEsol, and then, with r²SCAN, the best at each charge that the defect held. A relaxation stops, often at its first step in the second functional, once it is predicted to gain under 4 meV more in the first or 8 meV in the second, and that gain is counted. One that runs out of steps may have up to 50 meV left. The size correction (after Kumagai and Oba) uses a static permittivity of 5.2 to 11.1 by axis.", "The 4f electrons of Sm are held in the core, so any band edge, level or trapping that they would bring is left out.", "Only the nearest neighbours are listed, so longer bonds may be left out.", "The remaining notes are on the crystal's structure and ground state.", "The gap in r²SCAN is typically 20 to 30% too narrow, by our tests."], "caution": "Some of these results are doubtful; see the notes after them.", "structure": {"cell": {"a": 5.074, "b": 8.725, "c": 5.719, "beta": 107.57}, "sites": [["Na", "4g", 0, 0.1696, 0], ["Ga", "4h", 0, 0.3344, 0.5], ["Ge", "2c", 0, 0, 0.5], ["O", "4i", 0.254, 0, 0.3145], ["O", "8j", 0.222, 0.1626, 0.6887]], "relaxed_in": "r²SCAN", "starting_structure": "a calculated one from the Alexandria database"}, "values": {"host_band_gap_eV": 5.15, "stable_charges": null, "transition_levels": [{"charges": "+2/+1", "above_valence_band_eV": null, "below_conduction_band_eV": null}, {"charges": "+1/0", "above_valence_band_eV": null, "below_conduction_band_eV": null}]}, "ground_state": {"method": "r²SCAN", "program": "our DFT code", "energy_above_hull_meV_per_atom": 12, "magnetic_order": "none"}, "notes_on_the_results": {"notes": ["VASP then ran HSE06 on two of the defect's structures and on the perfect cell, with the atoms held. Those are the states that were stable in r²SCAN or might become so, and the hybrid hasn't tested any other charge. The valence-band top is the perfect cell's highest level, moved by r²SCAN's step from its k-point to the true top, and the gap of 5.2 eV is HSE06's by our DFT code.", "As the Fermi level rises through the gap, the defect's charge seems to go from +2 to +1, then 0. (+2/+1) isn't settled: at a charge of +1, the study in r²SCAN, with self-interaction taken out, traps its electron, and the hybrid binds it less than that study does, and by under 0.6 eV if at all, on a structure from that study. (+1/0) isn't settled: at a charge of +1, the study in r²SCAN, with self-interaction taken out, traps its electron, and the hybrid binds it less than that study does, and by under 0.6 eV if at all, on a structure from that study. It isn't known whether the defect can turn negative.", "Counting from the valence-band top, the study from r²SCAN's energies, in the same gap, has (+2/+1) at 4.30 eV; (+1/0) not settled. That study's energy at a charge of +1 isn't plain r²SCAN's, whose self-interaction tends to spread a carrier. The trapped electron's energy is taken from its orbital, as calculated in the same structure without that carrier. Not all of that study's levels are settled.", "At a charge of +2, it has 6 O at 2.32 to 2.37 Å, where Na had 6 O at 2.38 to 2.41 Å and 2 Na at 2.90 Å (of which 2 Na are now 3.16 Å away).", "With self-interaction taken out, the study in r²SCAN traps an electron 0.85 eV from the conduction-band bottom, at a charge of +1. Methods can differ by half an eV or more on such a carrier, even on one structure.", "These further numbers aren't settled. A state at a charge of +1 isn't counted, since a carrier is bound less than in r²SCAN with its self-interaction taken out. If it is counted, then by HSE06's own states, at +2 and +1, (+2/+1) lies 0.06 eV below the conduction-band bottom.", "HSE06 often makes so wide a gap too narrow, by a few tenths of an eV or, in the widest, by over 2 eV, so levels may lie further from one edge or both than is given, and one just inside the true gap may be missed."]}, "run_times": {"this_property": ["Our DFT code, r²SCAN single point (11 atoms, 84 k-points): 10 s on 4 vCPUs (Intel Xeon).", "Our DFT code, HSE06 single point with band energies (11 atoms, 45 k-points, bands at 3 k-points): 18 s on 16 vCPUs (AMD EPYC).", "Our DFT code, r²SCAN single point with band energies (11 atoms, 180 k-points, bands at 4 k-points): 20 s on 4 vCPUs (Intel Xeon).", "Our DFT code, r²SCAN DFPT Γ-point phonons, permittivity and Born charges with their ground state (11 atoms, 84 k-points, further k-points of its own for the field's response): 32 s on 16 vCPUs (Intel Xeon).", "pydefect, finite-size charge corrections, 12 runs: 1 to 4 s each on 4 vCPUs, summing to 29 s.", "Its runs, timed or not, include those on the perfect crystal, and the semilocal search for the defect's structures."]}}